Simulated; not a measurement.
{"formula": "Ti2Mn2Ir2GeSi", "space_group": "P-4m2", "property": "orbital make-up of the electronic states", "method": {"name": "r²SCAN, with Löwdin's projections of the states", "program": "our DFT code", "known_error": "In our tests on 61 crystals, our DFT code and VASP agreed within 0.05 eV on a centre and 1 point on a share nine times in ten, but another choice of orbitals often changes a share by 10 to 60% of itself, and typically moves a centre by 0.1 eV, or by 0.3 for an early metal's d and 0.7 for a metal's p."}, "notes": ["Our DFT code projects the states on free atoms' orbitals, made orthogonal by Löwdin's method, and our own script averages over energy, so counts and shares are approximate.", "A shell's centre is the mean energy of the middle 80% of its filled states, over all its element's atoms, and its marks are the means around their 10% and 90% points. Its count includes its share of the bonds, so a formally empty shell has one too.", "Energies are from the valence-band top, and states are counted down to −12 eV, or −17 for Ti 3d, Ge 4s, Ge 4p and Si 3p. A shell may have gaps between its marks, so its centre is a mean and needn't be a level. Weight in a distant band can pull a mark far out, and the centre too.", "The shares of the highest filled and the lowest empty state are means over any states that are degenerate with them. Those within 0.3 eV can differ, since a flatter band nearby can outweigh that state.", "The rest of the states lies in shells that aren't named, such as most elements' outer s, or in no orbital, as between the atoms. Most metals' empty p shells aren't projected on, so their neighbours' counts and shares take in part of that weight.", "These states are calculated without spin–orbit coupling, which would split Ir 5d.", "The remaining notes are on the crystal's structure and ground state.", "In an intermetallic compound, boride, carbide or silicide of a transition metal, the gap in r²SCAN can be too wide as well as too narrow."], "values": {"filled_shells": {"Ti 3d": {"electrons_per_atom": 2.9, "centre_eV": -3.02, "lower_mark_eV": -6.3, "upper_mark_eV": -1.1}, "Mn 3d": {"electrons_per_atom": 6.2, "centre_eV": -1.5, "lower_mark_eV": -4.1, "upper_mark_eV": -0.7}, "Ir 5d": {"electrons_per_atom": 8.0, "centre_eV": -4.25, "lower_mark_eV": -6.2, "upper_mark_eV": -2.0}, "Ge 4s": {"electrons_per_atom": 1.3, "centre_eV": -10.63, "lower_mark_eV": -11.7, "upper_mark_eV": -5.2}, "Ge 4p": {"electrons_per_atom": 3.1, "centre_eV": -5.06, "lower_mark_eV": -7.1, "upper_mark_eV": -2.2}, "Si 3p": {"electrons_per_atom": 3.0, "centre_eV": -5.04, "lower_mark_eV": -7.1, "upper_mark_eV": -2.2}}, "shares_within_0.3_eV_of_the_valence_band_top_percent": {"Mn 3d": 52, "Ir 5d": 18, "Ti 3d": 18, "Si 3p": 1, "Ge 4p": 1, "the rest": 10}, "shares_within_0.3_eV_of_the_conduction_band_bottom_percent": {"Ti 3d": 87, "Mn 3d": 4, "Ir 5d": 4, "Si 3p": 1, "the rest": 4}, "shares_of_the_highest_filled_state_percent": {"Mn 3d": 43, "Ti 3d": 26, "Ir 5d": 18, "Si 3p": 1, "the rest": 12}, "shares_of_the_lowest_empty_state_percent": {"Ti 3d": 95, "the rest": 5}}, "structure": {"cell": {"a": 4.188, "c": 5.93}, "sites": [["Ti", "1a", 0, 0, 0], ["Ti", "1c", 0.5, 0.5, 0.5], ["Mn", "2g", 0, 0.5, 0.2525], ["Ir", "2g", 0, 0.5, 0.7441], ["Ge", "1b", 0.5, 0.5, 0], ["Si", "1d", 0, 0, 0.5]], "relaxed_in": "r²SCAN", "starting_structure": "a calculated one from the Open Quantum Materials Database"}, "ground_state": {"method": "r²SCAN", "program": "our DFT code", "energy_above_hull_meV_per_atom": 131, "magnetic_order": "none"}, "run_times": {"this_property": ["Our DFT code, r²SCAN single point with density of states (8 atoms, 245 k-points, 1,690-point k-mesh for the density of states): 47 s on 4 vCPUs (AMD EPYC)."]}}